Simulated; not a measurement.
{"formula": "La5TaN6", "space_group": "C2/m", "property": "plasma frequency and Fermi velocity", "method": {"name": "r²SCAN", "program": "The DFT code and BoltzTraP2 26.3.1", "known_error": "In our tests on 28 metals, its plasma frequencies missed the measured ones by 13% in the median and were mostly too high, most of all in the magnets Fe and FeSn, at 1.7 and 2.6 times the measured."}, "notes": ["BoltzTraP2 interpolated the bands from 831 irreducible k-points. The sums over the Fermi surface are at 300 K, without spin–orbit coupling. The plasma frequency is Drude's, unscreened. All electrons are taken to have one mean free path λ, which isn't calculated. Correlations that make electrons heavier are left out."], "structure": {"cell": {"a": 6.247, "b": 10.846, "c": 6.188, "beta": 109.19}, "sites": [["La", "2a", 0, 0, 0], ["La", "4g", 0, 0.337, 0], ["La", "4h", 0, 0.1675, 0.5], ["Ta", "2d", 0, 0.5, 0.5], ["N", "4i", 0.2868, 0, 0.7277], ["N", "8j", 0.215, 0.3582, 0.7164]], "relaxed_in": "r²SCAN", "starting_structure": "a calculated one from the Alexandria database"}, "values": {"plasma_frequency_eV": 3.54, "rms_fermi_velocity_1e5_m_per_s": 5.65, "resistivity_times_mean_free_path_1e-16_ohm_m2": 22.9, "lowest_plasma_frequency_eV": 3.3, "highest_plasma_frequency_eV": 3.87, "resistivity_times_mean_free_path_along_best_axis_1e-16_ohm_m2": 19.9, "resistivity_times_mean_free_path_along_worst_axis_1e-16_ohm_m2": 24.8}, "ground_state": {"method": "r²SCAN", "program": "dft", "energy_above_hull_meV_per_atom": 40, "magnetic_order": "none"}, "notes_on_the_results": {"notes": ["The plasma frequency is 3.87 eV at 10° from [101], 3.42 at 10° from [10−1] and 3.30 along b, with a root mean square of 3.54. On their own k-mesh, these sums have 0.25 states per eV and atom at the Fermi level.", "The resistivity times λ is 19.9 × 10⁻¹⁶ Ω m² at 10° from [101], 24.7 at 10° from [10−1] and 24.8 along b, with a harmonic mean of 22.9."]}, "run_times": {"this_property": ["r²SCAN single point with band energies, 5 runs (12 atoms, 240 k-points): from 12 s (bands at 125 k-points) to 27 s (bands at 320 k-points) on 16 vCPUs (AMD EPYC), summing to 94 s.", "BoltzTraP2, band interpolation and Boltzmann transport, 3 runs (12 atoms, 4 bands): from 4 s (125 irreducible k-points) to 5 s (831 irreducible k-points) on 4 vCPUs (Intel Xeon), summing to 13 s.", "Together these used 26 vCPU-minutes."]}}